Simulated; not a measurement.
{"step": "N2H4* → NH2NH* + H*", "covered_by": "(Cp)*, 3 in the cell, or 1.7 a nm²", "abbreviations": {"Cp": "cyclopentadienyl, C5H5"}, "face": "Mo(110)", "about": "Part of a network of reactions for the thermal atomic layer deposition of Mo on itself. The slab was cut from the crystal at rev-vdW-DF2's lattice (a = 3.149 Å), and is 6.7 Å thick, with its lowest 50% of atoms held. In rev-vdW-DF2's tests of this slab with Cl, CO and an adatom, a finer k-mesh than the energies' moved an energy of adsorption by up to 0.03 eV (1.5%), a wider cell (where the site was the same) by 0.02 eV (0.8%), and more held layers by 0.02 eV (0.9%), where the percentages are of those energies' mean size. ", "method": "Plane-wave PAW DFT in our DFT code. rev-vdW-DF2 made the structures and vibrations, from starts that learned potentials proposed, and r²SCAN+rVV10, optB88-vdW and RPBE are single points on those structures. optB88-vdW is close kin to rev-vdW-DF2, so their agreement shows little. RPBE has no dispersion, so it binds large fragments too weakly, to the slab and to each other. A star marks what is adsorbed. Energies are electronic, with no zero-point energy unless they say so. PET-MAD ran with D3 dispersion. The slab is Mo100, with its lowest 50 atoms held, in a cell of 1.75 nm² by 22.5 Å, with a dipole correction. Its k-mesh is 2×2 shifted for structures and 3×3 for energies, which are extrapolated from a Gaussian smearing of 0.2 eV. Each energy had a search for lower electronic states. rev-vdW-DF2's also tested for a magnet, and the other methods have spin only where it found one. In a bond or a structure the slab's atoms are marked (s) and the layer's (l), and z is from the slab's highest atom under the layer alone. Atoms count as bonded within 1.22 times the sum of their covalent radii plus 0.1 Å, and hollows of different stacking aren't told apart. Wavenumbers are with the slab held still, so by the reduced mass the stretch of a bond to one of its atoms is too low, by up to about half where that atom is much the lighter. The layer is held still too, so the stretch of a heavy atom's bond to one of its light atoms can be several times too low. The layer's copies are spectators, and whatever the equation names is added to them. Every structure has that same count, which stay whole on the slab but are arranged anew, and its energy is taken against the layer alone, as its own search arranged it, which needn't be the lowest way. What is added can squeeze the spectators into the rest of a small cell, which can cost more than on a wide face at this coverage. Only a metal atom that is added, bare or in a complex, may bond to spectators, and not if one of its ligands is their like. Any other bond to one counts as another species, and so as another step. Whether such a layer would form, or last at a process's temperature, isn't tested here. Each reactant and product is at its lowest found, in a cell of its own with the whole layer.", "the_layer_alone_in_rev-vdW-DF2": {"copies_by_their_bonds": {"C to 1 Mo; C to 2 Mo (×4)": 3}}, "search": "The learned potential PET-MAD began 18 scans and 40 guesses with the bonds half made, tried tops in 112 further arrangements of the spectators, and refined the lowest. DFT tried 3 of its lowest paths, and a lower one may exist. Moves between sites, of the spectators too, are taken to be faster than the step.", "known_errors": ["Against 15 barriers of small molecules on Ru, Rh, Ir and NiAl, derived from measurements (three are those of functionals that match molecular beams, one of them RPBE), the mean absolute error was 0.41 eV (46% of the mean size) in rev-vdW-DF2, 0.50 (55%) in r²SCAN+rVV10, 0.35 (39%) in optB88-vdW and 0.16 (18%) in RPBE. On average rev-vdW-DF2 put the 7 from the gas 0.56 eV (77%) too low, the 5 splittings on the surface 0.29 eV (31%) too low and the 3 recombinations 0.28 eV (22%) too high. In rev-vdW-DF2, 29 differences between them of over 0.2 eV (0.87 on average) were 58% off, and 86% had the right sign. So rev-vdW-DF2 missed our pass mark (0.2 eV and 25%, with differences under 50% off and 85% right in sign). RPBE met it. Trends between faces are barely tested. No measured case had a halogen, a precursor or a large ligand, or was on Mo or a silicide.", "That check is of clean faces. Among spectators only two values were checked, water's binding among O on Ru and CO's barrier to burning among O on Rh (with 0.44 of a layer, against the measured 0.5), and the mean absolute error was 0.18 eV (20% of the mean size) in rev-vdW-DF2, 0.33 (37%) in r²SCAN+rVV10, 0.18 (21%) in optB88-vdW and 0.27 (30%) in RPBE. These are too few for a pass.", "A lower arrangement may exist. A fragment that is no step's reactant has seldom had such a start.", "Of 161 random states and tops on covered faces, a search twice as long from another seed found one lower by over 0.1 eV for 29 (18%), by 1.12 eV at most, and only a higher one for 25. It found one for 1 of the 2 that had none.", "In 14 random cases with no spin in the narrower cells, VASP's r²SCAN+rVV10 gave the saddles' heights over their two ends within 0.008 eV of this program's on average (1.0% of their mean size), and 0.04 eV at worst."], "outcome": "The top is a saddle that was converged on DFT's forces, with a negative curvature along its mode. DFT relaxations from its two sides gave the structures before and after it. Those could stop at 0.05 eV/Å, so either may be a shelf and no true minimum.", "top_above_the_reactants_eV": {"covered": {"rev-vdW-DF2": 0.46, "r²SCAN+rVV10": 0.45, "optB88-vdW": 0.51, "RPBE": 0.57, "range": "0.12 eV, 24% of their mean size (0.06 eV without RPBE)"}, "clean": {"rev-vdW-DF2": 0.58, "r²SCAN+rVV10": 0.59, "optB88-vdW": 0.63, "RPBE": 0.69}}, "top_above_the_free_molecule_eV": {"covered": {"rev-vdW-DF2": -0.97, "r²SCAN+rVV10": -1.09, "optB88-vdW": -0.9, "RPBE": 0.08, "range": "1.17 eV, 154% of their mean size (0.19 eV without RPBE)", "signs": "differ, but only by RPBE's"}, "clean": {"rev-vdW-DF2": -1.15, "r²SCAN+rVV10": -1.29, "optB88-vdW": -1.09, "RPBE": -0.22}}, "top_above_the_products_eV": {"covered": {"rev-vdW-DF2": 1.76, "r²SCAN+rVV10": 1.87, "optB88-vdW": 1.8, "RPBE": 1.64, "range": "0.23 eV, 13% of their mean size (0.11 eV without RPBE)"}, "clean": {"rev-vdW-DF2": 1.83, "r²SCAN+rVV10": 1.93, "optB88-vdW": 1.87, "RPBE": 1.81}}, "reaction_energy_eV": {"covered": {"rev-vdW-DF2": -1.3, "r²SCAN+rVV10": -1.42, "optB88-vdW": -1.29, "RPBE": -1.08, "range": "0.34 eV, 27% of their mean size (0.13 eV without RPBE)", "signs": "agree"}, "clean": {"rev-vdW-DF2": -1.25, "r²SCAN+rVV10": -1.34, "optB88-vdW": -1.24, "RPBE": -1.12}}, "rise_of_the_top_from_the_clean_face_eV": {"rev-vdW-DF2": 0.18, "r²SCAN+rVV10": 0.2, "optB88-vdW": 0.19, "RPBE": 0.3, "range": "0.12 eV, 55% of their mean size (0.02 eV without RPBE)", "signs": "agree"}, "rates": {"about": "By transition-state theory, at kT/h over the highest in free energy of the top and the two sides, with no tunnelling, diffusion or count of equivalent paths. Where two fragments meet, a constant is per site, and is to be multiplied by both coverages. The adsorbate's atoms vibrate harmonically on a rigid slab, with imaginary modes and those under 50 cm⁻¹ raised to that, which understates the entropy of what is loosely bound. They leave out the layer's own vibrations and the entropy of its arrangements.", "°C": [200, 300, 400], "forward": {"rev-vdW-DF2_zero_point_change_to_the_top_eV": -0.17, "rev-vdW-DF2_prefactor_over_the_top_at_300_°C_per_s": "4.4e+12", "log10_rate_constant_per_s": {"rev-vdW-DF2": [9.5, 10.1, 10.5], "r²SCAN+rVV10": [9.6, 10.2, 10.6], "optB88-vdW": [9.0, 9.7, 10.1], "RPBE": [8.4, 9.2, 9.7], "range": [1.2, 1.0, 0.9], "range_without_RPBE": [0.6, 0.5, 0.5]}}, "backward": {"rev-vdW-DF2_zero_point_change_to_the_top_eV": -0.03, "rev-vdW-DF2_prefactor_over_the_top_at_300_°C_per_s": "1.7e+13", "log10_rate_constant_per_s": {"rev-vdW-DF2": [-5.2, -1.9, 0.4], "r²SCAN+rVV10": [-6.4, -2.9, -0.5], "optB88-vdW": [-5.7, -2.3, 0.0], "RPBE": [-4.0, -1.0, 1.2], "range": [2.4, 1.9, 1.7], "range_without_RPBE": [1.2, 1.0, 0.9]}}, "from_the_gas": {"about": "Of an ideal gas that is trapped at every collision, and then either leaves or takes this step, on 15 sites a nm². It assumes a free way to where the path begins, which may be a ready hole in the layer, so the real chance may be orders of magnitude lower.", "collisions_per_site_and_s_at_10_Pa": [14000.0, 13000.0, 12000.0], "log10_chance_per_collision_if_the_way_in_is_free": {"rev-vdW-DF2": [0.0, 0.0, 0.0], "r²SCAN+rVV10": [0.0, 0.0, 0.0], "optB88-vdW": [0.0, 0.0, 0.0], "RPBE": [-4.2, -4.1, -4.1], "range": [4.2, 4.1, 4.1], "range_without_RPBE": [0.0, 0.0, 0.0]}}}, "in_rev-vdW-DF2": {"apart": {"N2H4*": "N to 1 Mo (×2)", "H*": "H to 3 Mo", "NH2NH*": "N to 2 Mo; N to 1 Mo"}, "along_the_path": {"before": {"eV_against_the_top_on_the_structures_mesh": -0.47, "parting_N1–H3_Å": 1.03, "bonded": "N to 1 Mo (×2)"}, "top": {"eV_against_the_top_on_the_structures_mesh": 0.0, "parting_N1–H3_Å": 1.3, "bonded": "N to 2 Mo; H to 1 Mo; N to 1 Mo"}, "after": {"eV_against_the_top_on_the_structures_mesh": -1.8, "parting_N1–H3_Å": 2.79, "bonded": "N to 2 Mo; H to 3 Mo; N to 1 Mo"}}, "at_the_top": {"bonds_to_the_slab_Å": {"N1–Mo(s)": [2.24, 2.46], "H3–Mo(s)": [1.91], "N4–Mo(s)": [2.28]}, "own_bonds_Å": {"N1–H2": 1.03, "N1–H3": 1.3, "N1–N4": 1.47, "N4–H5": 1.03, "N4–H6": 1.03}, "bader_charge_e": -0.35, "bader_charges_e": {"N1": -0.74, "H2": 0.36, "H3": 0.06, "N4": -0.75, "H5": 0.36, "H6": 0.38}, "work_function_eV": {"the_layer_alone": 3.71, "with_it": 3.34}, "wavenumbers_cm-1": "1176i 139 187 251 327 413 531 740 835 955 1015 1193 1252 1509 1552 3207 3249 3350", "to_the_nearest_spectators_Å": ["H3–H(l) 3.20", "H2–H(l) 3.67", "H2–H(l) 4.69"], "structure_Å": "N1 0.00 0.00 1.79; H2 -0.06 0.59 2.63; H3 1.25 -0.33 1.64; N4 -0.40 -1.39 2.07; H5 0.26 -1.84 2.72; H6 -1.35 -1.37 2.44; Mo(s) -1.19 0.55 -0.03; Mo(s) 1.55 0.44 -0.08; Mo(s) -0.27 -2.13 -0.08; H(l) 4.20 -1.18 2.53; H(l) -1.62 3.90 2.46; H(l) 1.90 4.85 2.71"}}, "notes": ["Some of the clean face's values are from a cell of another width."], "doubts": ["The barrier to getting through the layer from the gas has no estimate here, and may be what limits this step."], "run_times": ["a search for a fragment's layers with the learned potential PET-MAD (190 atoms): 2,971 s on 16 vCPUs (AMD EPYC).", "anneals by molecular dynamics, and relaxations with a learned potential, and not DFT (130 atoms): 124 s on one shared H100.", "relaxations with a learned potential, and not DFT (130 atoms): 2 s on one shared H100.", "rev-vdW-DF2 relaxation of a slab in our DFT code, 4 runs (130 atoms): 155 to 189 s each on 16 vCPUs (AMD EPYC).", "rev-vdW-DF2 single point on a slab in our DFT code, with a search for lower electronic states, 4 runs (130 to 136 atoms): 72 to 773 s each on 16 vCPUs (AMD EPYC, Intel Xeon).", "a search for a fragment's poses with the learned potential PET-MAD (106 atoms): 119 s on 16 vCPUs (AMD EPYC).", "a search for a step's saddles with the learned potential PET-MAD, 2 runs (106 to 136 atoms): 512 to 1,000 s each on 16 vCPUs (AMD EPYC, Intel Xeon).", "a search for a fragment's poses among spectators with the learned potential PET-MAD (136 atoms): 357 s on 16 vCPUs (Intel Xeon).", "rev-vdW-DF2 search for a saddle and its ends in our DFT code, with the learned potential PET-MAD choosing the steps (136 atoms): 1,577 s on 16 vCPUs (AMD EPYC).", "r²SCAN+rVV10 single point on a slab in our DFT code, with a search for lower electronic states, 2 runs (130 to 136 atoms): 274 to 358 s each on 16 vCPUs (AMD EPYC, Intel Xeon).", "optB88-vdW single point on a slab in our DFT code, with a search for lower electronic states, 2 runs (130 to 136 atoms): 148 to 226 s each on 16 vCPUs (AMD EPYC, Intel Xeon).", "RPBE single point on a slab in our DFT code, with a search for lower electronic states, 2 runs (130 to 136 atoms): 70 to 107 s each on 16 vCPUs (AMD EPYC).", "rev-vdW-DF2 force constants of an adsorbate by finite differences in our DFT code (136 atoms): 1,250 s on 16 vCPUs (AMD EPYC)."]}